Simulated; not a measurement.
{"material": "amorphous Sc₁O₀.₉₁N₀.₃₉ on monolayer WSe₂", "family": "amorphous insulators on monolayer channels", "design": {"channel": "WSe2", "host": "Sc", "guest": null, "share": 0.1, "nitrogen": 0.3}, "what": "one periodic stack of amorphous Sc₁O₀.₉₁N₀.₃₉ and monolayer WSe₂, with two interfaces", "formula": "Sc57W12H8N23O55Se24", "method": "A stack is periodic, with one perfect trigonal prismatic sheet of 12 formula units between the two faces of a film of the insulator. The film was melted and quenched alone by the learned potential PET-MAD, with every mass set to 25 u, and four hydrogens on each face, which extra anions balance (two H₂O in an oxide). Restraints kept it within 21 Å, the anions apart, and each hydrogen on an anion near its face. That potential, with D3's dispersion, laid the sheet on the film and set the stack's height. Then r²SCAN+rVV10 relaxed its atoms for up to about eight steps at Γ, and r²SCAN at one other k-point lined up the sheet and the film's middle by the potentials at their atoms. The insulator's edges are medians over 6 cells of the glass alone, which PET-MAD quenched and r²SCAN relaxed. They are from PBE0 with 1/ε∞ of exact exchange, in one snapshot of PET-MAD's zero-point and 300 K vibrations. The sheet is cut from the 2H crystal, as r²SCAN+rVV10 relaxes that. Its edges are the free sheet's in HSE06, each moved as spin–orbit coupling moves r²SCAN's. The code is our DFT code, but for the crystal, the spin–orbit shifts and the glass's ε∞, which are VASP's.", "check_against_measurements": {"summary": "This method failed its check, against 20 barriers for holes by photoemission on MoS₂ and WS₂ of one or more layers. A change of insulator was 1.31 eV off (root mean square), where 0.5 was allowed and predicting no change gives 1.28. The values were 1.0 eV off, and the worst, one each of TiO₂ and ZnO, 2.5 eV. Three changes of channel on silica were 0.95 eV off, against 0.57. Six conduction edges by internal photoemission were from 0.4 eV too low to 1.4 eV too high. These figures are from before hydrogen was tethered to the anions in the melt. The channel's gap, which the barrier for electrons subtracts, is unchecked, as are the density, the permittivity and the bonds.", "properties": {}}, "caveats": ["The barriers rest on the dipoles of the film's faces, which the potential and the assumed amount of hydrogen set, and the standard errors leave that out. The potential feels no long-range field, and nothing keeps a film unpolarised. So a stack's barriers are for the film's middle, between faces whose own can differ by 2 eV. An insulator that is grown on a sheet may meet it quite differently, and its screening of the sheet's gap isn't included.", "A stack has a gap if r²SCAN gives it over 0.3 eV at its one k-point. The others are averaged in, and the mean is unsound if they are the majority.", "By our own rule, a cell is partly crystallised if its cations' strongest Bragg peak is over half a perfect crystal's. Glassy ones have 0.15 to 0.4 of it, and some lie between.", "The hybrid's gaps of these glasses can miss those of real films by about 2 eV either way. Silica's is 9.9 eV against a measured 8.9 (Afanas'ev and Stesmans, 2000).", "The quick quench leaves defects in some films, such as molecules of water, or silicon with under four anions."], "this_stack": {"electron_barrier_ev": 2.633, "hole_barrier_ev": -0.427, "r2scan_gap_at_one_k_point_ev": 0.344}, "mean_of_all_stacks": {"electron_barrier_ev": 1.882, "hole_barrier_ev": 0.324, "percent_with_a_gap": 100.0}, "partly_crystallised": false, "strongest_bragg_peak_of_the_cations": 0.194, "closest_pair_across_without_hydrogen": {"atoms": "Se–Sc", "angstrom": 2.94}, "hydrogens_on_no_anion": 0, "quench_ps": 14.7, "structure_from_learned_potential": {"lattice_angstrom": [[11.424, 0.0, 0.0], [-5.712, 9.894, 0.0], [0.0, 0.0, 26.349]], "sites_fractional": [["W", 0.1514, 0.6622, 0.073], ["Se", 0.8187, 0.3303, 0.0094], ["Se", 0.8198, 0.3301, 0.1362], ["W", 0.3195, 0.9978, 0.0729], ["Se", 0.9858, 0.6626, 0.0097], ["Se", 0.986, 0.6645, 0.1359], ["W", 0.1556, 0.1642, 0.0719], ["Se", 0.8176, 0.8275, 0.0093], ["Se", 0.8198, 0.8313, 0.1352], ["W", 0.3183, 0.4962, 0.0744], ["Se", 0.9862, 0.164, 0.0095], ["Se", 0.9843, 0.1634, 0.1314], ["W", 0.4866, 0.8297, 0.0731], ["Se", 0.1547, 0.4978, 0.0095], ["Se", 0.15, 0.4969, 0.1372], ["W", 0.4848, 0.3296, 0.074], ["Se", 0.1534, 0.9963, 0.009], ["Se", 0.1516, 0.9965, 0.1357], ["W", 0.6517, 0.6631, 0.0736], ["Se", 0.3213, 0.3324, 0.01], ["Se", 0.3175, 0.3282, 0.1372], ["W", 0.8156, 0.9939, 0.0718], ["Se", 0.4847, 0.6616, 0.0106], ["Se", 0.4859, 0.6639, 0.1374], ["W", 0.6532, 0.1632, 0.0732], ["Se", 0.3195, 0.8299, 0.0101], ["Se", 0.3191, 0.8294, 0.1345], ["W", 0.82, 0.4965, 0.0732], ["Se", 0.4866, 0.1651, 0.0107], ["Se", 0.4864, 0.1628, 0.1364], ["W", 0.9859, 0.83, 0.0724], ["Se", 0.6518, 0.4961, 0.0108], ["Se", 0.6531, 0.4963, 0.1363], ["W", 0.9865, 0.3339, 0.0722], ["Se", 0.6508, 0.9959, 0.0093], ["Se", 0.6525, 0.9963, 0.1361], ["O", 0.9503, 0.2084, 0.7662], ["O", 0.318, 0.5556, 0.6018], ["Sc", 0.039, 0.3782, 0.7218], ["Sc", 0.2762, 0.2777, 0.6891], ["Sc", 0.2311, 0.774, 0.7492], ["Sc", 0.8203, 0.9435, 0.4329], ["O", 0.8757, 0.6625, 0.6551], ["N", 0.5403, 0.4869, 0.5402], ["O", 0.4243, 0.9709, 0.4899], ["O", 0.3114, 0.2146, 0.6211], ["Sc", 0.8371, 0.0574, 0.6535], ["Sc", 0.7169, 0.8559, 0.5641], ["Sc", 0.7227, 0.5776, 0.588], ["O", 0.6996, 0.728, 0.6163], ["Sc", 0.4094, 0.6231, 0.2887], ["Sc", 0.6368, 0.8591, 0.743], ["O", 0.7397, 0.541, 0.7472], ["O", 0.9601, 0.2709, 0.3646], ["Sc", 0.4992, 0.0124, 0.8223], ["O", 0.9805, 0.5922, 0.3621], ["O", 0.8452, 0.0151, 0.2423], ["O", 0.9341, 0.7941, 0.3186], ["O", 0.093, 0.0274, 0.2719], ["O", 0.691, 0.4305, 0.4734], ["N", 0.5725, 0.7283, 0.4119], ["Sc", 0.4816, 0.3201, 0.4846], ["O", 0.4027, 0.7842, 0.3116], ["Sc", 0.1902, 0.6736, 0.3405], ["N", 0.0391, 0.2796, 0.2679], ["N", 0.4451, 0.933, 0.3933], ["Sc", 0.7513, 0.1709, 0.757], ["O", 0.1859, 0.2164, 0.3733], ["Sc", 0.602, 0.3165, 0.7193], ["Sc", 0.3729, 0.5404, 0.4246], ["Sc", 0.4923, 0.9532, 0.6669], ["O", 0.2338, 0.4331, 0.6938], ["O", 0.024, 0.5307, 0.6491], ["Sc", 0.6064, 0.599, 0.3589], ["Sc", 0.0371, 0.1317, 0.2287], ["O", 0.8415, 0.3932, 0.2739], ["O", 0.4104, 0.7879, 0.7235], ["O", 0.6763, 0.0269, 0.7007], ["O", 0.8231, 0.6669, 0.4243], ["Sc", 0.0303, 0.4509, 0.2483], ["O", 0.1996, 0.5357, 0.2911], ["O", 0.0952, 0.5679, 0.7505], ["N", 0.1207, 0.8991, 0.612], ["O", 0.2103, 0.5488, 0.3943], ["O", 0.3051, 0.3465, 0.4693], ["O", 0.1179, 0.0418, 0.8094], ["N", 0.3961, 0.4801, 0.3388], ["O", 0.7183, 0.2791, 0.3914], ["Sc", 0.3759, 0.7354, 0.566], ["Sc", 0.9247, 0.1897, 0.5449], ["O", 0.5829, 0.1779, 0.7764], ["Sc", 0.8194, 0.312, 0.6355], ["O", 0.0609, 0.779, 0.7298], ["Sc", 0.3333, 0.4528, 0.5368], ["Sc", 0.6675, 0.2822, 0.3186], ["O", 0.5484, 0.6589, 0.7226], ["O", 0.0683, 0.6608, 0.2661], ["Sc", 0.5038, 0.8395, 0.459], ["Sc", 0.153, 0.3709, 0.3398], ["Sc", 0.2724, 0.0588, 0.7597], ["Sc", 0.1126, 0.4146, 0.6113], ["O", 0.6504, 0.9784, 0.7999], ["Sc", 0.0029, 0.8684, 0.6792], ["O", 0.8903, 0.6431, 0.5427], ["O", 0.7841, 0.8105, 0.5005], ["Sc", 0.1305, 0.1515, 0.4608], ["O", 0.7282, 0.3964, 0.5904], ["Sc", 0.3025, 0.0367, 0.6427], ["N", 0.1855, 0.7085, 0.5508], ["Sc", 0.848, 0.1417, 0.3059], ["Sc", 0.2898, 0.954, 0.4217], ["O", 0.5254, 0.4672, 0.4204], ["N", 0.1356, 0.2835, 0.5604], ["N", 0.2034, 0.8794, 0.3456], ["Sc", 0.8126, 0.4817, 0.4094], ["O", 0.4965, 0.8007, 0.6321], ["N", 0.5039, 0.0429, 0.8968], ["Sc", 0.6043, 0.8937, 0.3565], ["O", 0.9031, 0.0138, 0.586], ["Sc", 0.0109, 0.7751, 0.3875], ["Sc", 0.8669, 0.2331, 0.4319], ["O", 0.9468, 0.4514, 0.4597], ["O", 0.3281, 0.9583, 0.7045], ["Sc", 0.5781, 0.1156, 0.4324], ["O", 0.3029, 0.9188, 0.8031], ["Sc", 0.1232, 0.8644, 0.2749], ["N", 0.3232, 0.9546, 0.2431], ["Sc", 0.9876, 0.8337, 0.4906], ["N", 0.1493, 0.0209, 0.5147], ["Sc", 0.8744, 0.5859, 0.2937], ["O", 0.4123, 0.1729, 0.4264], ["Sc", 0.5196, 0.3089, 0.6034], ["Sc", 0.2539, 0.9136, 0.5371], ["Sc", 0.699, 0.652, 0.6897], ["N", 0.8107, 0.3484, 0.7142], ["Sc", 0.9356, 0.5685, 0.7134], ["N", 0.8341, 0.8944, 0.7155], ["Sc", 0.8179, 0.4067, 0.5211], ["N", 0.1302, 0.7843, 0.4557], ["N", 0.9469, 0.1371, 0.4719], ["O", 0.7047, 0.4832, 0.3391], ["Sc", 0.6647, 0.6087, 0.4726], ["O", 0.4004, 0.9588, 0.5969], ["N", 0.6897, 0.0178, 0.4258], ["O", 0.7284, 0.1098, 0.6004], ["O", 0.7256, 0.2046, 0.4988], ["O", 0.8038, 0.6759, 0.2411], ["Sc", 0.039, 0.0286, 0.3491], ["O", 0.3972, 0.253, 0.7369], ["Sc", 0.8074, 0.8475, 0.2797], ["Sc", 0.3912, 0.2946, 0.3703], ["O", 0.5904, 0.4609, 0.6585], ["Sc", 0.3977, 0.6345, 0.6778], ["N", 0.9673, 0.2531, 0.6568], ["N", 0.0174, 0.9527, 0.4209], ["O", 0.5384, 0.1854, 0.6565], ["O", 0.6142, 0.7316, 0.3011], ["O", 0.4877, 0.1994, 0.5402], ["O", 0.5711, 0.8821, 0.5333], ["Sc", 0.5735, 0.0742, 0.5487], ["N", 0.4567, 0.1982, 0.3169], ["Sc", 0.4179, 0.9828, 0.3177], ["N", 0.8334, 0.9737, 0.3454], ["Sc", 0.9882, 0.0542, 0.7576], ["N", 0.1373, 0.0777, 0.7063], ["Sc", 0.1188, 0.0965, 0.58], ["O", 0.9458, 0.3727, 0.5661], ["N", 0.3487, 0.6272, 0.4926], ["Sc", 0.0328, 0.6801, 0.5994], ["Sc", 0.1461, 0.616, 0.4767], ["O", 0.643, 0.084, 0.311], ["H", 0.3368, 0.8875, 0.2221], ["H", 0.7514, 0.6287, 0.2116], ["H", 0.3558, 0.0381, 0.2208], ["H", 0.4202, 0.2084, 0.2825], ["H", 0.586, 0.0818, 0.9198], ["H", 0.7367, 0.5632, 0.7821], ["H", 0.1094, 0.004, 0.8426], ["H", 0.4216, 0.016, 0.9188]]}, "structure_after_r2scan": {"lattice_angstrom": [[11.424, 0.0, 0.0], [-5.712, 9.894, 0.0], [0.0, 0.0, 26.349]], "sites_fractional": [["W", 0.0797, 0.6434, 0.0722], ["Se", 0.7465, 0.3095, 0.0094], ["Se", 0.7463, 0.3097, 0.1364], ["W", 0.2473, 0.9757, 0.0727], ["Se", 0.9125, 0.6429, 0.009], ["Se", 0.9137, 0.6426, 0.1361], ["W", 0.0807, 0.1435, 0.0729], ["Se", 0.7457, 0.8091, 0.0096], ["Se", 0.7467, 0.8097, 0.1368], ["W", 0.2459, 0.4758, 0.0738], ["Se", 0.9131, 0.1426, 0.0097], ["Se", 0.9123, 0.1445, 0.1353], ["W", 0.4138, 0.8105, 0.0729], ["Se", 0.081, 0.4763, 0.0096], ["Se", 0.0787, 0.4774, 0.1367], ["W", 0.4132, 0.3096, 0.0732], ["Se", 0.0797, 0.976, 0.0098], ["Se", 0.0797, 0.9741, 0.136], ["W", 0.5805, 0.643, 0.0735], ["Se", 0.2469, 0.3102, 0.0099], ["Se", 0.2474, 0.3097, 0.1371], ["W", 0.7456, 0.9749, 0.0733], ["Se", 0.413, 0.6424, 0.0103], ["Se", 0.4135, 0.6437, 0.137], ["W", 0.5806, 0.142, 0.0728], ["Se", 0.2478, 0.8103, 0.0088], ["Se", 0.2448, 0.8078, 0.1355], ["W", 0.7468, 0.4764, 0.0728], ["Se", 0.4139, 0.1433, 0.0098], ["Se", 0.4139, 0.1428, 0.136], ["W", 0.9116, 0.8083, 0.0729], ["Se", 0.5795, 0.4763, 0.0098], ["Se", 0.5806, 0.476, 0.1366], ["W", 0.9134, 0.3109, 0.0727], ["Se", 0.5805, 0.9758, 0.0092], ["Se", 0.5802, 0.9762, 0.137], ["O", 0.9684, 0.2166, 0.7666], ["O", 0.3381, 0.5583, 0.604], ["Sc", 0.0571, 0.3872, 0.7227], ["Sc", 0.2949, 0.2879, 0.6882], ["Sc", 0.2498, 0.787, 0.752], ["Sc", 0.8406, 0.9436, 0.431], ["O", 0.8986, 0.6751, 0.6541], ["N", 0.5622, 0.4882, 0.54], ["O", 0.4451, 0.972, 0.4914], ["O", 0.3325, 0.2249, 0.6202], ["Sc", 0.8578, 0.066, 0.6536], ["Sc", 0.7488, 0.8659, 0.5606], ["Sc", 0.7447, 0.5848, 0.588], ["O", 0.7205, 0.7382, 0.6141], ["Sc", 0.4215, 0.6226, 0.2928], ["Sc", 0.6552, 0.8691, 0.744], ["O", 0.7601, 0.5528, 0.7455], ["O", 0.9748, 0.2716, 0.3636], ["Sc", 0.5199, 0.0257, 0.8226], ["O", 0.9979, 0.5922, 0.3557], ["O", 0.8618, 0.0156, 0.2402], ["O", 0.9499, 0.7906, 0.312], ["O", 0.1129, 0.0279, 0.2674], ["O", 0.7136, 0.4371, 0.4715], ["N", 0.5929, 0.7283, 0.4144], ["Sc", 0.5014, 0.3229, 0.4837], ["O", 0.4185, 0.7858, 0.3145], ["Sc", 0.2204, 0.6842, 0.3531], ["N", 0.0632, 0.2837, 0.2674], ["N", 0.4542, 0.9278, 0.3948], ["Sc", 0.7706, 0.1798, 0.7573], ["O", 0.2035, 0.2157, 0.373], ["Sc", 0.6223, 0.3283, 0.7186], ["Sc", 0.3935, 0.539, 0.4276], ["Sc", 0.5094, 0.9629, 0.6703], ["O", 0.2513, 0.4405, 0.6963], ["O", 0.0407, 0.5365, 0.6487], ["Sc", 0.6308, 0.6044, 0.3614], ["Sc", 0.0535, 0.1337, 0.2268], ["O", 0.8516, 0.3875, 0.273], ["O", 0.4324, 0.8015, 0.729], ["O", 0.6968, 0.0364, 0.7011], ["O", 0.8267, 0.6627, 0.4151], ["Sc", 0.0453, 0.4619, 0.2547], ["O", 0.2097, 0.5444, 0.2989], ["O", 0.1167, 0.5803, 0.7499], ["N", 0.146, 0.9121, 0.6121], ["O", 0.2286, 0.5535, 0.4027], ["O", 0.3249, 0.3489, 0.4706], ["O", 0.1366, 0.0527, 0.8104], ["N", 0.4067, 0.4794, 0.3413], ["O", 0.7322, 0.2778, 0.3913], ["Sc", 0.3956, 0.7376, 0.5678], ["Sc", 0.9496, 0.1976, 0.5442], ["O", 0.5991, 0.1852, 0.776], ["Sc", 0.8415, 0.3217, 0.6354], ["O", 0.0796, 0.79, 0.7307], ["Sc", 0.3553, 0.4561, 0.5391], ["Sc", 0.6813, 0.2805, 0.3183], ["O", 0.5689, 0.6703, 0.7219], ["O", 0.0624, 0.6557, 0.2517], ["Sc", 0.5207, 0.8373, 0.4618], ["Sc", 0.1685, 0.3698, 0.341], ["Sc", 0.2937, 0.0731, 0.7607], ["Sc", 0.1322, 0.4213, 0.6117], ["O", 0.6699, 0.99, 0.8014], ["Sc", 0.0244, 0.8785, 0.6788], ["O", 0.9119, 0.649, 0.5412], ["O", 0.8114, 0.8129, 0.498], ["Sc", 0.1515, 0.1526, 0.4581], ["O", 0.7503, 0.4034, 0.5899], ["Sc", 0.3248, 0.0508, 0.6452], ["N", 0.2083, 0.7201, 0.5507], ["Sc", 0.8646, 0.1413, 0.3055], ["Sc", 0.2995, 0.9544, 0.4228], ["O", 0.5423, 0.4666, 0.4202], ["N", 0.1557, 0.2887, 0.5615], ["N", 0.2174, 0.8829, 0.3434], ["Sc", 0.8325, 0.4808, 0.407], ["O", 0.5022, 0.8052, 0.6362], ["N", 0.5292, 0.0834, 0.8973], ["Sc", 0.618, 0.8934, 0.3578], ["O", 0.9286, 0.0232, 0.5861], ["Sc", 0.0207, 0.7719, 0.3834], ["Sc", 0.8815, 0.2318, 0.4314], ["O", 0.9632, 0.4507, 0.458], ["O", 0.3452, 0.9679, 0.707], ["Sc", 0.5924, 0.1133, 0.4334], ["O", 0.3232, 0.9336, 0.806], ["Sc", 0.1407, 0.8613, 0.2717], ["N", 0.3447, 0.9428, 0.2409], ["Sc", 0.0137, 0.834, 0.489], ["N", 0.1736, 0.0219, 0.512], ["Sc", 0.8806, 0.585, 0.2894], ["O", 0.428, 0.1735, 0.4258], ["Sc", 0.5407, 0.3179, 0.602], ["Sc", 0.2839, 0.9278, 0.5416], ["Sc", 0.719, 0.6643, 0.6881], ["N", 0.8313, 0.3578, 0.7147], ["Sc", 0.9565, 0.5797, 0.7129], ["N", 0.8544, 0.9059, 0.7148], ["Sc", 0.8358, 0.4086, 0.5201], ["N", 0.1394, 0.7696, 0.448], ["N", 0.9674, 0.1373, 0.4708], ["O", 0.7166, 0.4784, 0.337], ["Sc", 0.6864, 0.6106, 0.472], ["O", 0.425, 0.9741, 0.5996], ["N", 0.7068, 0.0179, 0.4252], ["O", 0.7525, 0.1199, 0.6004], ["O", 0.7445, 0.2071, 0.498], ["O", 0.7856, 0.6601, 0.2394], ["Sc", 0.0637, 0.0298, 0.3465], ["O", 0.4171, 0.2651, 0.7361], ["Sc", 0.8196, 0.8475, 0.2794], ["Sc", 0.411, 0.2977, 0.3696], ["O", 0.6154, 0.4723, 0.6568], ["Sc", 0.4099, 0.6428, 0.6821], ["N", 0.9882, 0.2617, 0.6575], ["N", 0.0388, 0.9512, 0.4183], ["O", 0.5576, 0.1963, 0.6577], ["O", 0.6267, 0.7312, 0.3031], ["O", 0.5102, 0.2042, 0.5396], ["O", 0.5941, 0.8866, 0.5355], ["Sc", 0.5973, 0.0787, 0.5498], ["N", 0.471, 0.1964, 0.3152], ["Sc", 0.4317, 0.9824, 0.3191], ["N", 0.855, 0.975, 0.3436], ["Sc", 0.0082, 0.0641, 0.7574], ["N", 0.1588, 0.0878, 0.7062], ["Sc", 0.1409, 0.1001, 0.578], ["O", 0.9685, 0.3808, 0.565], ["N", 0.3724, 0.6298, 0.4958], ["Sc", 0.0537, 0.6872, 0.5987], ["Sc", 0.1638, 0.6137, 0.4765], ["O", 0.6587, 0.0816, 0.3125], ["H", 0.3679, 0.8755, 0.2255], ["H", 0.6972, 0.6001, 0.2259], ["H", 0.3952, 0.0292, 0.2204], ["H", 0.4219, 0.1958, 0.2825], ["H", 0.6125, 0.1551, 0.9157], ["H", 0.7575, 0.5746, 0.7806], ["H", 0.1248, 0.0006, 0.8405], ["H", 0.4505, 0.0937, 0.9093]]}, "definitions": "The barrier for holes is the channel's valence edge less the insulator's, and that for electrons is the insulator's conduction edge less the channel's. By our own rule, the glass's valence edge passes over one filled level for every 20 anions, which in oxides usually puts it 0.2 to 0.7 eV under the highest, and with nitrogen can put it further. Its conduction edge passes over up to as many empty levels that are spread over fewer than ten atoms.", "run_times": ["r²SCAN and HSE06 on the channel in our DFT code, 2 runs (3 to 12 atoms): 24 to 45 s each on 16 vCPUs (AMD EPYC, Intel Xeon).", "melt, quench and vibrations of the glass with PET-MAD, 6 runs (106 atoms): 2,208 to 2,354 s each on 4 vCPUs (AMD EPYC).", "r²SCAN relaxation of the glass in our DFT code, 6 runs (106 atoms): 88 to 335 s each on 16 vCPUs (AMD EPYC, Intel Xeon).", "levels of the glass in our DFT code, once with HSE06 and twice with dielectric-dependent PBE0, 6 runs (106 atoms): 229 to 548 s each on 16 vCPUs (AMD EPYC, Intel Xeon).", "melt and quench of the film with PET-MAD, 16 runs (143 atoms): 2,053 to 2,684 s each on 4 vCPUs (AMD EPYC).", "relaxation of the sheet on the film with PET-MAD and D3, 16 runs (179 atoms): 189 to 720 s each on 4 vCPUs (AMD EPYC).", "r²SCAN+rVV10 relaxation of the stack in our DFT code, 16 runs (179 atoms): 80 to 306 s each on 16 vCPUs (AMD EPYC, Intel Xeon)."]}